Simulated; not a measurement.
{"formula": "ZnZr2Se4", "space_group": "Fd-3m", "property": "relaxed structure and formation energy", "method": {"name": "r²SCAN", "program": "dft", "known_error": "On compounds other than oxides and halides in our tests, it missed measured formation enthalpies by 0.06 eV per atom and volumes by 1.6% on average. Its competing phases and elements may have used any of our builds. Put on one zero, their energies agreed within 0.13 meV per atom in nine of ten, but about one magnetic run in fifty ended in another state."}, "notes": ["A learned potential took the relaxation's first steps, and DFT finished it. No distortion of lower symmetry was looked for, except any that an order of spins or orbitals brings, so the crystal may be unstable against one.", "The hull is built from a list of measured and predicted phases of these elements, in the same method. Most of those were relaxed by a learned potential and then loosely by DFT, which in a few left the potential's cell as it was.", "In our tests the cohesive energies of 22 transition metals missed by 0.4 eV per atom on average, and a compound carries its elements' errors in proportion.", "The states at the Fermi level are averaged over about 0.1 eV.", "The formation energy is relative to hcp Zn, ω-Zr (lower in r²SCAN than its usual form) and trigonal Se.", "Our list of phases has no other structure of this formula, so none was compared."], "structure": {"origin_choice": 2, "cell": {"a": 10.991}, "sites": [["Zn", "8a", 0.125, 0.125, 0.125], ["Zr", "16d", 0.5, 0.5, 0.5], ["Se", "32e", 0.2523, 0.2523, 0.2523]], "relaxed_in": "r²SCAN", "before_relaxation": {"source": "a calculated one from the Alexandria database", "space_group": "Fd-3m", "origin_choice": 2, "cell": {"a": 11.073}, "sites": [["Zn", "8a", 0.125, 0.125, 0.125], ["Zr", "16d", 0.5, 0.5, 0.5], ["Se", "32e", 0.2527, 0.2527, 0.2527]]}}, "values": {"formation_energy_eV_per_atom": -1.309, "energy_above_hull_meV_per_atom": 70, "cohesive_energy_eV_per_atom": 4.59, "band_gap_eV": 0.0, "states_at_fermi_level_per_eV_per_atom": 0.61, "unenhanced_sommerfeld_coefficient_mJ_per_K2_per_mol_of_atoms": 1.44, "density_g_per_cm3": 5.64, "volume_Å3_per_atom": 23.71, "magnetic_order": "none", "dimensions_of_bonding": 3, "is_polar": false, "nearest_neighbours_Å": {"Zn–Se": 2.42, "Zr–Se": 2.72}, "neighbours": {"Zn": "4 Se at 2.42 Å [ZnSe₄ tetrahedron]", "Zr": "6 Se at 2.72 Å [ZrSe₆ octahedron]", "Se": "1 Zn at 2.42 Å and 3 Zr at 2.72 Å"}, "shortest_distances_of_other_pairs_Å": {"Zr–Zr": 3.89}, "lowest_mixture_of_other_formulas": [{"formula": "Zr2Se3", "space_group": "Cc", "share_of_atoms": 0.714, "formation_energy_eV_per_atom": -1.59, "structure_is_by_analogy": true}, {"formula": "ZnSe", "space_group": "F-43m", "share_of_atoms": 0.286, "formation_energy_eV_per_atom": -0.851, "structure_is_from": "the Materials Project"}], "energy_above_that_mixture_meV_per_atom": 70}, "notes_on_the_results": {"notes": ["Through its 4 Se, Zn shares corners with 12 Zr. Through its 6 Se, Zr shares edges with 6 Zr, and corners with 6 Zn.", "No lower state came from starting with parallel or opposed spins."]}, "run_times": {"relaxation_and_ground_state": ["The learned potential PET-MAD, first guess at the structure, which DFT may not use (14 atoms): 12 s on 4 vCPUs (AMD EPYC).", "r²SCAN single point, 7 runs (14 atoms): from 9 s (5×5×5 k-mesh, light settings) to 19 s (5×5×5 k-mesh, spin-polarised, light settings) on 4 vCPUs (Intel Xeon), summing to 97 s.", "r²SCAN single point, 3 runs (spin-polarised, light settings): from 14 s (14 atoms, 5×5×5 k-mesh) to 47 s (28 atoms, 64 k-points) on 16 vCPUs (Intel Xeon), summing to 85 s.", "r²SCAN relaxation (14 atoms, 5×5×5 k-mesh, 4 steps): 8 s on 16 vCPUs (Intel Xeon).", "r²SCAN single point with band energies (14 atoms, 5×5×5 k-mesh, bands at 47 k-points): 16 s on 16 vCPUs (Intel Xeon).", "Together these used 36 vCPU-minutes."]}}